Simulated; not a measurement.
{"molecule": "IrCl2", "what": "The cross section and rate for the ionisation of iridium dichloride by electrons, with its polarisability, in the gas", "formula": "Cl2Ir", "about": "Each species is calculated as one molecule in vacuum, in its lowest form found. Molecules are chosen to fill series, and some have never been made.", "series": ["The ions of MCl2, in the gas", "The ions of IrClX, in the gas", "The ions of IrX2, in the gas", "The ions of IrOₙCl2, in the gas", "The ions of IrHₙCl2, in the gas", "The ions of IrH₂₋ₙClₙ, in the gas", "The ions of IrMe₂₋ₙClₙ, in the gas", "The ions of IrFₙCl2, in the gas", "The ions of IrF₂₋ₙClₙ, in the gas", "The ions of IrClₙ, in the gas", "The ions of IrCl2Brₙ, in the gas", "The ions of IrCl₂₋ₙBrₙ, in the gas", "The ions of IrCl₂₋ₙ(NH2)ₙ, in the gas", "The ions of IrCl₂₋ₙ(OH)ₙ, in the gas"], "method": {"structure": "The lowest form found of the neutral, a quartet, from starts that the learned potential OrbMol-v2 proposed. It was relaxed in ωB97X-D3(BJ), in PySCF.", "cross_section": "The binary-encounter-Bethe (BEB) model of Kim and Rudd (Phys. Rev. A 50, 3954), a formula with no fitted constant, on the binding and kinetic energies of Hartree–Fock orbitals from PySCF 2.15.1. Those are in def2-TZVP. The level with the largest share (98%) of the orbital that ωB97X-D3(BJ)'s ion lacks is moved to ωB97M-V's vertical ionisation energy, as is any that lies above that, and the others keep Hartree–Fock's energies, which are often too deep. The rates depend strongly on those levels, so they're rougher than the peak. It's the total over all the ions that a collision gives, but leaves out excitation followed by autoionisation. Orbitals of like energies are listed together. Atoms beyond Ne have that basis uncontracted, and SBKJC core potentials, after Huo and Kim (Chem. Phys. Lett. 319, 576). Ionisation from those cores is left out.", "on_G₀W₀'s_levels": "The same sum, on ωB97X-D3(BJ)'s orbitals in that basis, with their binding energies from PySCF's G₀W₀ (density-fitted, by analytic continuation), and with no level moved. Each estimates a band of the photoelectron spectrum, without spin–orbit coupling, though beyond about 20 eV a real band often breaks up into satellites. Levels that DFT puts deeper than 40 eV only keep DFT's energies, and are marked so. A level's make-up is Löwdin's, in the free atoms' orbitals. Each spin has levels of its own, which only roughly stand for the ion's multiplets.", "dipole_and_polarisability": "ωB97M-V without its VV10 term, in PySCF, with all electrons in x2c-TZVPPall and diffuse functions. The polarisability is the electronic part alone, from the dipole in small static fields."}, "checks_against_measurements": ["On 1 measured peak cross section of a transition metal's compound, BEB on Hartree–Fock's levels is off by 0.30 Å² (2.0%), but that is too few to judge. BEB on G₀W₀'s levels is off by 9.7%.", "The rates, and the cross sections away from the peak, aren't checked.", "On 23 measured first photoelectron bands of transition metals' compounds (mostly closed shells), G₀W₀ is off by a mean of 0.25 eV (2.6%) and at most 0.7 eV, which passes the limit of 5% that was set beforehand. Their deeper levels aren't checked.", "On 16 measured polarisabilities (of hydrides, halides, three metallocenes and OsO4), ωB97M-V is off by a mean of 0.31 Å³ (3.6%), which passes the limit of 6% that was set beforehand, as do its trends. It had no case like this one, so this counts as unchecked."], "vertical_ionisation_energy_eV": {"ωB97M-V": 10.1, "PBE0-D3(BJ)": 9.8, "r²SCAN-D4": 9.73, "B2GP-PLYP-D3(BJ)": 9.91, "CCSD(T)": 10.0}, "Hartree–Fock_orbitals_[binding_eV,kinetic_eV,electrons]": [[10.9, 36.8, 1, "moved to the ionisation energy"], [11.9, 36.3, 2], [12.4, 36.0, 1], [12.7, 22.1, 2], [13.3, 60.0, 1], [13.4, 23.1, 4], [13.6, 26.7, 2], [15.1, 62.1, 1], [16.1, 62.9, 1], [16.8, 32.7, 1], [17.6, 51.6, 2], [17.8, 38.0, 1], [29.4, 16.0, 2], [30.1, 15.7, 2], [66.6, 61.1, 3], [72.5, 60.2, 3], [115.0, 46.3, 1], [119.3, 45.5, 1]], "BEB_cross_section_Å²": {"12 eV": 0.121, "15 eV": 1.23, "20 eV": 3.81, "30 eV": 7.32, "50 eV": 10.1, "70 eV": 10.7, "100 eV": 10.4, "200 eV": 8.32, "500 eV": 4.91, "1000 eV": 2.99}, "its_peak": {"eV": 74, "Å²": 10.7}, "BEB_rate_coefficient_for_Maxwellian_electrons_m³_per_s": {"kT = 2 eV": {"value": 1.7e-16, "with_the_methods'_highest_and_lowest_ionisation_energies": [1.7e-16, 1.8e-16]}, "kT = 3 eV": {"value": 1.7e-15, "with_the_methods'_highest_and_lowest_ionisation_energies": [1.7e-15, 1.8e-15]}, "kT = 5 eV": {"value": 1.3e-14, "with_the_methods'_highest_and_lowest_ionisation_energies": [1.3e-14, 1.3e-14]}, "kT = 10 eV": {"value": 7.2e-14, "with_the_methods'_highest_and_lowest_ionisation_energies": [7.2e-14, 7.3e-14]}}, "on_G₀W₀'s_levels": {"G₀W₀_levels_[binding_eV,kinetic_eV,electrons,make-up]": [[9.9, 36.8, 1, "47% Ir 5d, 43% Ir 6s"], [10.7, 43.7, 2, "66% Cl 3p, 34% Ir 5d"], [10.8, 58.7, 1, "100% Ir 5d"], [11.1, 37.4, 1, "44% Ir 5d, 42% Ir 6s"], [12.0, 22.5, 2, "98% Cl 3p"], [12.1, 60.1, 1, "100% Ir 5d"], [12.7, 23.1, 2, "99% Cl 3p"], [12.7, 61.0, 1, "100% Ir 5d"], [12.9, 26.9, 4, "86% Cl 3p"], [14.5, 42.3, 2, "65% Ir 5d, 34% Cl 3p"], [15.3, 31.8, 1, "62% Cl 3p, 26% Ir 5d"], [15.9, 34.2, 1, "56% Cl 3p, 32% Ir 5d"], [25.0, 16.1, 2, "99% Cl 3s"], [25.7, 15.8, 2, "83% Cl 3s"], [60.8, 61.2, 3, "100% Ir 5p", "DFT's"], [63.1, 60.8, 3, "100% Ir 5p", "DFT's"], [105.2, 46.9, 2, "99% Ir 5s", "DFT's"]], "BEB_cross_section_Å²": {"10 eV": 0.00678, "12 eV": 0.353, "15 eV": 2.07, "20 eV": 5.22, "30 eV": 9.18, "50 eV": 12.2, "70 eV": 12.7, "100 eV": 12.2, "200 eV": 9.61, "500 eV": 5.61, "1000 eV": 3.39}, "its_peak": {"eV": 70, "Å²": 12.7}, "BEB_rate_coefficient_for_Maxwellian_electrons_m³_per_s": {"kT = 2 eV": 2.9e-16, "kT = 3 eV": 2.6e-15, "kT = 5 eV": 1.8e-14, "kT = 10 eV": 9.2e-14}, "agreement": "Its first level, at 9.89 eV, is 2% below ωB97M-V's vertical ionisation energy without its spin–orbit shift. Its peak is 18% above that on Hartree–Fock's levels, and its rate at kT = 3 eV is 55% above theirs."}, "in_ωB97M-V": {"dipole_moment_D": 0.0, "mean_polarisability_Å³": 10.2}, "atoms_in_ωB97X-D3(BJ)_Å": "Ir 0.000 0.000 0.000; Cl -1.828 0.479 1.103; Cl 1.828 -0.478 -1.103", "run_times": ["ωB97X-D3(BJ) relaxations of a neutral species, with its vibrations, and its single points in four functionals and with spin–orbit coupling, and its ions at that structure, its Hartree–Fock orbitals and its dipole in small fields, in PySCF (3 atoms): 393 s on 4 vCPUs (AMD EPYC).", "ωB97X-D3(BJ) single points of a neutral and its cation, with the neutral's Hartree–Fock orbitals and G0W0 levels, in PySCF (3 atoms): 35 s on 4 vCPUs (AMD EPYC)."]}